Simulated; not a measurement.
{"formula": "NbAuZn4", "space_group": "P6/mmm", "property": "optical response and colour of a metal", "method": {"name": "r²SCAN", "program": "dft", "known_error": "In our tests on 21 metals, its reflectance near 633 nm missed the measured one by 4 percentage points in the median, but by 19 to 28 in copper, TiN and AuAl₂, and in an earlier test by 38 in VN."}, "notes": ["The spectrum is that of independent particles, without local fields or spin–orbit coupling. The free electrons' damping isn't calculated, but taken as 0.1 eV. The transitions between bands are smeared by 0.1 eV, and their lifetimes, which would smooth peaks and dips, are left out.", "A reflectance is a flat surface's at normal incidence, and the colour is that of its mirror reflection in daylight. They and ε are means over polarisations. The film is free-standing and has that mean ε, and the sunlight is AM1.5G. The sphere is far smaller than the wavelength, and a value for a range is a mean over photon energy. The dip is the lowest clear local minimum from 390 to 750 nm, and its place is only rough.", "The lowest plasmon is taken as the first energy at which ε₁ rises through zero with an ε₂ under 2, or under 5 if that zero is sharp. The strongest peak of energy loss can lie far higher. Over 8 eV ε₁ often grazes zero, so the plasmon can be many eV wide, and another zero could have counted. Its energy hasn't been tested against measurement."], "values": {"unscreened_plasma_energy_of_free_electrons_eV": 4.6, "least_unscreened_plasma_energy_over_polarisations_eV": 3.91, "polarisation_of_plasmon_and_onset": "along c", "lowest_plasmon_eV": 14.69, "interband_onset_eV": null, "reflectance_percent": {"450 nm": 36, "550 nm": 46, "633 nm": 47, "650 nm": 48}, "permittivity_at_633_nm": {"ε1": 2.2, "ε2": 13}, "dip_in_reflectance": {"wavelength_nm": 460, "reflectance_percent": 35}, "interband_ε2": {"0.5 eV": 29, "0.75 eV": 25, "1 eV": 20, "1.25 eV": 20, "1.5 eV": 18, "2 eV": 13, "3 eV": 9.9, "5 eV": 16}, "colour_CIELAB": {"L*": 73, "a*": -1, "b*": 10, "C*": 10}, "sunlight_absorbed_by_an_opaque_piece_percent": 49, "daylight_through_a_10_nm_film_percent": 34, "width_of_hyperbolic_range_eV": 0.0, "absorption_of_a_small_sphere_in_water_um2_per_um3": {"400 to 700 nm": 15, "700 to 1350 nm": 6.6}, "mean_interband_ε2_from_800_to_2500_nm": 22}, "structure": {"cell": {"a": 4.219, "c": 5.928}, "sites": [["Nb", "1a", 0, 0, 0], ["Au", "1b", 0, 0, 0.5], ["Zn", "4h", "1/3", "2/3", 0.2424]], "relaxed_in": "r²SCAN", "starting_structure": "a calculated one from the Alexandria database"}, "ground_state": {"method": "r²SCAN", "program": "dft", "energy_above_hull_meV_per_atom": 88, "magnetic_order": "none"}, "notes_on_the_results": {"notes": ["The free electrons' plasma energy is 4.60 eV (3.9 across c and 5.7 along c). The plasmon is given for light polarised along c, where the crystal conducts best. That polarisation's ε₁ first rises through zero at 2.50 eV, but with an ε₂ of 7.3 that is too damped to count as a plasmon. The lowest zero that is sharp, or has little loss, is the plasmon at 14.69 eV.", "Up to 8 eV, the mean ε₂ of the transitions between bands has local peaks of 20 at 3.9 eV and 20 at 4.7 eV. For light polarised along c, the ε₂ of the transitions between bands is already over 1 at 0.3 eV, the lowest energy that is looked at, so no onset is given. A clear window, in which it stays under 1 just above the plasmon, is looked for only where the plasmon lies under 5 eV.", "At 633 nm, by axis, ε is 6.4 + 13i across c and −6.1 + 13i along c. Depending on the polarisation, it reflects 42% across c and 58% along c, a contrast of 17 points by the unrounded values.", "Between 0.5 and 5 eV, a small sphere of it in water absorbs with its most prominent peak at 2.48 eV, where its cross-section for each volume is 20 μm² per μm³ and ε is −0.23 + 7.4i for the polarisation that absorbs most. By 5 eV that cross-section has risen further, to 31. The sphere's plasmon needs ε₁ near −3.5 and a small ε₂.", "From 1.04 eV to 2.49 eV, ε₁ is negative for one polarisation and positive for another, and that is the widest of several such stretches. But to count as hyperbolic it has to be larger in size than ε₂ in both, and no such range is 0.05 eV wide. Within that stretch it comes nearest at 1.95 eV, where ε is 6.3 + 13i across c and −6.2 + 13i along c."]}, "run_times": {"this_property": ["r²SCAN single point with independent-particle optics (6 atoms, 800 k-points, 75 bands, k·p interpolation between the k-points): 78 s on 4 vCPUs (Intel Xeon)."]}}